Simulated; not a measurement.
{"material": "amorphous SiO₂/largely crystalline HfO₂ with an oxide layer of 75% Ac and 25% Gd", "family": "dipole layers between amorphous silica and largely crystalline hafnia", "design": {"dopant": "Gd", "codopant": "Ac", "share": 75}, "added_cations_1e14_per_cm2": {"Ac": 5.44, "Gd": 1.81}, "method": "Learned potentials made this structure. NEP89 quenched the two films, and PET-MAD relaxed them, and then, with every mass set to 25 u, melted the middle of the stack at 5000 K, held it at 3200 K for 4.5 ps, cooled it to 1400 K in 9 ps and then to 100 K, and relaxed it. r²SCAN in VASP at 420 eV (PAW, Γ point, dipole correction) then relaxed it for up to 12 steps, towards 0.12 eV/Å. Atoms tagged 0 stayed where the potentials put them, and those tagged 2 moved as one body. A threshold shift is the vacuum step of a blank, which is the same stack with a layer of HfO₂, less this stack's. The learned potential is poor for open 4f shells, so it melted Y in place of Gd, and only the DFT relaxation tells the two apart. There Gd is trivalent, with its 4f electrons held in the core, so their levels are left out of the gap. Our DFT code has no PAW file of Eu, Gd or Yb with 4f in the core, so VASP calculated these cells. The undoped ones are our DFT code's.", "check_against_measurements": "This method missed its check: for six elements, differences between mean shifts were 0.32 V off, where 0.25 was allowed and predicting no change gives 0.44. That supports a large change's direction, and not its size. The other quantities are unchecked. No measured shift was compared for Ac. Measured with Gd alone, in other stacks: about −0.35 V from a cap of unknown dose, though +0.11 V without the gate's silicon overlayer (Caraveo-Frescas et al., Applied Physics Letters, 2012).", "limits": "There is no silicon channel, gate metal or fixed charge, and the layer was put at the interface by hand. The potentials have no explicit long-range electrostatics. PET-MAD's energies favour large dipoles more than r²SCAN's do, so it probably exaggerates differences between layers. The slab's free faces can set its gap. The melt's height is fixed by an assumed volume for each oxide, which the added thickness mostly repeats.", "note": "This is one small glass. Its step scatters from glass to glass by 0.6 to 1.2 V, depending on the layer, so only the mean of many is a prediction. A state's shares are of its weight inside VASP's PAW spheres, and another division would give other shares.", "zero_of_the_shifts": "The blank only adds HfO₂ to HfO₂, which should shift nothing, yet its vacuum step lies 0.26 ± 0.05 V from that of the stack with no layer, for an unknown cause. So the zero of these shifts is unsure by about that much, and those from the blank were mostly more negative than the measured ones.", "threshold_shift_of_all_cells_V": {"mean": -0.62, "standard_error": 0.065, "cells": 128, "mean_from_the_stack_with_no_layer": -0.355}, "r2SCAN": {"vacuum_step_hafnia_less_silica_eV": -2.099, "slab_gap_eV": 3.796, "highest_filled_state_shares": {"O": 0.86, "Si": 0.0, "Hf": 0.0, "Ac": 0.13, "Gd": 0.01}, "lowest_empty_state_shares": {"O": 0.14, "Si": 0.0, "Hf": 0.86, "Ac": 0.0, "Gd": 0.0}, "threshold_shift_V": 0.823, "largest_force_left_eV_per_angstrom": 0.601, "dopants": {"Ac": {"effective_coordination_number": 5.66, "oxygen_bond_angstrom": 2.538, "share_of_its_oxygens_on_Si": 0.45, "share_of_its_oxygens_on_Hf": 0.52}, "Gd": {"effective_coordination_number": 5.57, "oxygen_bond_angstrom": 2.321, "share_of_its_oxygens_on_Si": 0.64, "share_of_its_oxygens_on_Hf": 0.36}}, "Si_O_Si_bridges": 42, "oxygens_on_one_Si": 12, "O_O_bonds": 0}, "structure_from_the_learned_potentials": {"cell_angstrom": [10.5, 10.5, 30.0], "elements": "O O O O O O Si O Si Si Si O O O O O Si Si Si O O O O O O Si Si Si O O O Si O O O O Si O O O O Si O O O O Si Si O O Si Si O O Si O O O O O Si Si Si Si O O O Si O O O Si O O Hf O O Hf Hf Hf O O O Hf O O O O Hf O O O Hf O O Hf O O O O Hf O Hf O O Hf O O O O O O Hf Hf Hf O Hf Hf O O O Hf Hf O Hf O O O Hf O Hf O O O O O O O O Hf Hf O O Hf O O O O Ac Ac O Ac O Gd O O Ac Ac Gd O O O Ac O", "tags": "01000110010010111010110110011101111010000110111101110000110000011010101022221112112112212212212122211122122221112211111112221112121121212122221111111111111111111111", "positions_angstrom": [[2.609, 7.785, 8.329], [6.382, 7.787, 11.835], [5.663, 5.964, 8.546], [4.306, 8.141, 6.381], [8.296, 1.01, 6.218], [8.696, 8.944, 11.163], [9.501, 2.105, 11.345], [8.242, 5.737, 7.541], [5.286, 4.387, 8.48], [8.686, 6.164, 14.031], [10.488, 8.053, 6.495], [6.395, 3.799, 7.471], [3.282, 3.552, 11.44], [2.153, 3.563, 5.761], [5.425, 3.827, 9.989], [1.456, 9.914, 9.151], [2.241, 4.824, 11.524], [8.825, 5.439, 6.055], [1.304, 8.304, 9.098], [3.838, 4.085, 7.818], [4.425, 1.476, 9.885], [1.963, 8.546, 13.154], [0.274, 1.742, 6.051], [7.925, 2.117, 11.487], [5.276, 3.765, 14.421], [6.728, 1.001, 6.548], [0.624, 3.317, 6.295], [6.167, 10.293, 14.369], [7.795, 6.809, 9.85], [10.235, 0.697, 10.792], [6.477, 1.127, 8.176], [5.495, 0.391, 9.284], [1.217, 4.545, 12.689], [6.038, 10.135, 10.628], [5.21, 2.288, 12.292], [6.797, 8.0, 7.565], [0.816, 3.481, 9.408], [1.538, 8.068, 5.977], [9.853, 0.628, 8.245], [2.889, 5.972, 6.306], [6.051, 10.086, 6.124], [2.545, 7.843, 11.805], [1.493, 1.986, 9.406], [4.785, 4.361, 5.401], [5.645, 1.378, 14.586], [1.602, 4.751, 10.014], [4.566, 2.445, 13.803], [0.526, 0.683, 9.356], [9.567, 6.902, 5.757], [9.987, 3.279, 10.328], [5.39, 9.069, 11.674], [7.922, 7.566, 11.286], [9.976, 4.324, 5.725], [4.895, 9.647, 8.446], [7.15, 6.618, 8.358], [6.222, 2.207, 5.564], [3.885, 8.622, 11.279], [1.316, 7.915, 10.681], [7.487, 4.775, 5.292], [0.604, 3.731, 7.849], [3.409, 4.463, 6.284], [5.507, 8.925, 7.127], [6.265, 3.812, 5.85], [4.564, 2.773, 10.854], [2.965, 6.259, 11.8], [0.049, 7.833, 8.147], [8.635, 7.208, 17.92], [2.859, 7.511, 6.746], [8.804, 6.827, 12.506], [9.984, 9.557, 6.146], [5.245, 9.756, 13.148], [9.77, 0.587, 6.638], [8.837, 3.582, 22.694], [1.844, 8.833, 22.701], [7.087, 10.247, 23.179], [3.587, 1.187, 24.708], [0.078, 4.516, 20.975], [0.127, 0.653, 19.186], [1.88, 3.893, 20.36], [5.339, 2.334, 24.282], [5.415, 10.278, 19.227], [7.117, 4.906, 21.04], [3.592, 8.878, 24.659], [8.878, 2.936, 17.142], [7.162, 9.925, 21.099], [1.84, 6.112, 22.891], [7.09, 6.438, 24.703], [0.09, 9.956, 21.029], [7.089, 4.997, 23.178], [1.84, 3.584, 22.697], [7.056, 4.538, 16.86], [5.342, 3.58, 22.695], [3.588, 10.246, 23.183], [7.006, 7.559, 20.086], [8.839, 8.831, 22.697], [7.139, 5.965, 18.494], [0.09, 6.438, 24.706], [5.338, 0.86, 22.894], [7.089, 1.188, 24.704], [8.678, 4.493, 18.803], [1.827, 8.575, 20.563], [2.481, 7.433, 17.014], [8.838, 2.335, 24.279], [3.59, 3.629, 24.653], [7.182, 1.708, 17.748], [1.841, 7.582, 24.283], [1.839, 0.861, 22.893], [0.088, 1.189, 24.706], [3.591, 6.436, 24.704], [1.686, 1.951, 19.713], [5.726, 6.945, 17.36], [0.141, 7.534, 20.154], [0.089, 10.248, 23.182], [3.589, 4.997, 23.178], [8.88, 8.514, 20.524], [3.41, 0.768, 17.26], [5.359, 3.798, 20.6], [3.829, 6.245, 18.0], [7.767, 7.203, 14.938], [9.194, 1.851, 19.945], [4.332, 2.471, 19.434], [5.34, 7.584, 24.279], [1.839, 2.334, 24.281], [0.088, 8.879, 24.657], [5.344, 8.732, 20.556], [3.524, 10.009, 21.029], [3.681, 7.667, 19.907], [8.839, 0.858, 22.891], [3.439, 0.683, 19.206], [5.337, 8.832, 22.695], [7.265, 0.817, 19.533], [0.112, 3.925, 16.871], [5.34, 6.109, 22.889], [6.871, 2.406, 20.624], [7.087, 8.88, 24.654], [8.79, 2.617, 15.266], [7.089, 3.631, 24.656], [8.798, 9.872, 19.03], [0.086, 3.63, 24.653], [0.089, 4.998, 23.179], [8.84, 7.584, 24.282], [8.84, 6.11, 22.892], [1.754, 9.82, 18.964], [8.705, 3.665, 20.619], [5.314, 5.058, 19.068], [5.921, 9.542, 15.746], [10.069, 5.888, 14.824], [7.704, 4.869, 13.865], [9.985, 9.617, 12.88], [0.26, 6.159, 17.373], [10.016, 2.032, 12.901], [8.258, 9.155, 16.42], [4.047, 4.958, 16.54], [6.053, 5.692, 15.352], [0.069, 9.286, 15.446], [2.176, 5.151, 18.852], [2.349, 9.389, 15.692], [5.006, 2.746, 16.909], [7.526, 2.664, 13.519], [3.083, 2.158, 14.279], [3.568, 4.634, 21.13], [7.767, 10.41, 14.06], [0.757, 3.328, 14.527], [10.05, 1.241, 17.426]]}, "structure_after_r2SCAN": {"cell_angstrom": [10.5, 10.5, 30.0], "elements": "O O O O O O Si O Si Si Si O O O O O Si Si Si O O O O O O Si Si Si O O O Si O O O O Si O O O O Si O O O O Si Si O O Si Si O O Si O O O O O Si Si Si Si O O O Si O O O Si O O Hf O O Hf Hf Hf O O O Hf O O O O Hf O O O Hf O O Hf O O O O Hf O Hf O O Hf O O O O O O Hf Hf Hf O Hf Hf O O O Hf Hf O Hf O O O Hf O Hf O O O O O O O O Hf Hf O O Hf O O O O Ac Ac O Ac O Gd O O Ac Ac Gd O O O Ac O", "tags": "01000110010010111010110110011101111010000110111101110000110000011010101022221112112112212212212122211122122221112211111112221112121121212122221111111111111111111111", "positions_angstrom": [[2.609, 7.785, 8.329], [6.326, 7.803, 11.719], [5.663, 5.964, 8.546], [4.306, 8.141, 6.381], [8.296, 1.01, 6.218], [8.692, 8.88, 10.986], [9.33, 2.111, 11.205], [8.242, 5.737, 7.541], [5.286, 4.387, 8.48], [8.463, 6.038, 13.981], [10.488, 8.053, 6.495], [6.395, 3.799, 7.471], [3.24, 3.502, 11.412], [2.153, 3.563, 5.761], [5.393, 3.799, 9.98], [1.424, 9.887, 9.221], [2.212, 4.779, 11.517], [8.825, 5.439, 6.055], [1.294, 8.277, 9.102], [3.838, 4.085, 7.818], [4.326, 1.474, 9.726], [1.969, 8.437, 13.088], [0.274, 1.742, 6.051], [7.748, 2.052, 11.2], [5.045, 3.619, 14.166], [6.728, 1.001, 6.548], [0.624, 3.317, 6.295], [5.983, 10.184, 14.258], [7.786, 6.709, 9.847], [10.179, 0.723, 10.773], [6.477, 1.127, 8.176], [5.468, 0.408, 9.256], [1.166, 4.526, 12.659], [5.971, 10.184, 10.628], [5.078, 2.059, 12.134], [6.797, 8.0, 7.565], [0.776, 3.477, 9.405], [1.538, 8.068, 5.977], [9.853, 0.628, 8.245], [2.889, 5.972, 6.306], [6.051, 10.086, 6.124], [2.531, 7.756, 11.728], [1.469, 1.983, 9.42], [4.785, 4.361, 5.401], [5.432, 1.247, 14.463], [1.576, 4.734, 10.01], [4.356, 2.266, 13.607], [0.509, 0.677, 9.371], [9.567, 6.902, 5.757], [9.891, 3.284, 10.232], [5.294, 9.044, 11.572], [7.879, 7.54, 11.236], [9.976, 4.324, 5.725], [4.895, 9.647, 8.446], [7.15, 6.618, 8.358], [6.222, 2.207, 5.564], [3.815, 8.561, 11.119], [1.274, 7.805, 10.649], [7.487, 4.775, 5.292], [0.604, 3.731, 7.849], [3.409, 4.463, 6.284], [5.507, 8.925, 7.127], [6.265, 3.812, 5.85], [4.478, 2.715, 10.754], [2.998, 6.191, 11.777], [0.049, 7.833, 8.147], [8.163, 6.976, 18.169], [2.859, 7.511, 6.746], [8.688, 6.876, 12.553], [9.984, 9.557, 6.146], [5.037, 9.624, 13.07], [9.77, 0.587, 6.638], [8.336, 3.067, 22.359], [1.343, 8.318, 22.366], [6.586, 9.732, 22.844], [3.086, 0.672, 24.373], [-0.409, 4.076, 20.68], [-0.323, 0.234, 18.935], [1.387, 3.445, 20.047], [4.838, 1.819, 23.947], [4.926, 9.884, 18.933], [6.612, 4.447, 20.753], [3.092, 8.363, 24.324], [8.575, 2.498, 17.011], [6.663, 9.481, 20.775], [1.339, 5.596, 22.556], [6.589, 5.922, 24.368], [-0.357, 9.545, 20.707], [6.588, 4.481, 22.843], [1.339, 3.068, 22.362], [6.585, 4.36, 16.608], [4.841, 3.065, 22.36], [3.087, 9.731, 22.848], [6.383, 7.082, 19.946], [8.338, 8.316, 22.362], [6.607, 5.607, 18.259], [-0.41, 5.922, 24.37], [4.837, 0.344, 22.558], [6.588, 0.673, 24.369], [8.153, 4.118, 18.53], [1.342, 8.174, 20.228], [1.993, 7.04, 16.931], [8.337, 1.819, 23.944], [3.089, 3.114, 24.318], [6.774, 1.362, 17.495], [1.34, 7.067, 23.948], [1.338, 0.346, 22.558], [-0.412, 0.674, 24.371], [3.09, 5.92, 24.369], [1.225, 1.538, 19.39], [5.199, 6.67, 17.244], [-0.27, 7.118, 19.843], [-0.412, 9.733, 22.847], [3.088, 4.481, 22.842], [8.33, 7.975, 20.008], [3.012, 0.452, 16.988], [4.877, 3.336, 20.295], [3.342, 5.845, 17.772], [7.563, 6.965, 15.005], [8.748, 1.521, 19.516], [3.891, 2.038, 19.16], [4.839, 7.068, 23.944], [1.338, 1.819, 23.946], [-0.413, 8.364, 24.322], [4.837, 8.334, 20.245], [3.027, 9.588, 20.736], [3.187, 7.245, 19.662], [8.338, 0.343, 22.556], [2.974, 0.285, 18.892], [4.836, 8.316, 22.359], [6.765, 0.399, 19.222], [-0.209, 3.486, 16.965], [4.839, 5.593, 22.554], [6.427, 1.974, 20.345], [6.586, 8.365, 24.319], [8.508, 2.511, 15.127], [6.588, 3.116, 24.32], [8.314, 9.527, 18.766], [-0.415, 3.115, 24.317], [-0.412, 4.483, 22.844], [8.339, 7.068, 23.947], [8.339, 5.595, 22.556], [1.308, 9.436, 18.639], [8.215, 3.248, 20.299], [4.856, 4.58, 18.76], [5.747, 9.381, 15.61], [9.79, 5.541, 14.785], [7.452, 4.813, 13.635], [9.942, 9.53, 12.768], [-0.233, 5.806, 17.341], [9.719, 2.106, 12.794], [8.098, 9.076, 16.224], [3.604, 4.69, 16.232], [5.67, 5.557, 15.082], [-0.192, 9.147, 15.148], [1.744, 4.727, 18.614], [2.14, 9.059, 15.613], [4.624, 2.512, 16.659], [7.31, 2.594, 13.295], [2.884, 1.984, 14.128], [3.084, 4.137, 20.827], [7.573, 10.305, 13.916], [0.514, 3.297, 14.477], [9.594, 0.693, 17.124]]}, "run_times": ["melt and quench of 2 cells with the learned potential PET-MAD, 64 runs (164 atoms): 2,941 to 5,178 s each on 4 vCPUs (AMD EPYC, Intel Xeon).", "r²SCAN relaxation in VASP, 128 runs (164 atoms): 1,108 to 4,688 s each on 16 vCPUs (AMD EPYC, Intel Xeon).", "HSE06 single point in VASP, 4 runs (164 atoms): 1,620 to 2,258 s each on 16 vCPUs (AMD EPYC, Intel Xeon)."]}